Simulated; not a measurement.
{"formula": "CaCuN", "space_group": "P4_2/mmc", "property": "point defect", "of": {"defect": "S on N's site"}, "method": {"name": "HSE06 supercell at one k-point, with the atoms held where r²SCAN left them after a search in PBEsol, and corrected for its size", "program": "VASP 6.6.1, with our DFT code for the band gap and the permittivities, and pydefect 0.10.1 for the correction"}, "notes": ["Only the nearest neighbours are listed, so longer bonds may be left out.", "A shallow level's depth isn't the hybrid's own, since the model takes its mass and permittivity from the study in r²SCAN."], "caution": "Some of these results are doubtful; see the notes after them.", "structure": {"cell": {"a": 3.667, "c": 6.755}, "sites": [["Ca", "2e", 0, 0, 0.25], ["Cu", "2b", 0.5, 0.5, 0], ["N", "2c", 0, 0.5, 0]], "relaxed_in": "r²SCAN", "starting_structure": "a calculated one from the Alexandria database"}, "values": {"host_band_gap_eV": 1.38, "stable_charges": [1, 0], "further_charges_may_be_stable": true, "transition_levels": [{"charges": "+1/0", "above_valence_band_eV": 1.37, "below_conduction_band_eV": 0.01, "kind": "shallow donor"}]}, "ground_state": {"method": "r²SCAN", "program": "our DFT code", "energy_above_hull_meV_per_atom": 0, "magnetic_order": "none"}, "notes_on_the_results": {"notes": ["Charges from +1 to −1 were calculated, in a supercell of 48 atoms whose images lie 10.0 Å apart. There, at one mean-value k-point, away from Γ, VASP relaxed ten defect structures with PBEsol, and then, with r²SCAN, the best at each charge that the defect held. A relaxation stops, often at its first step in the second functional, once it is predicted to gain under 4 meV more in the first or 8 meV in the second, and that gain is counted. One that runs out of steps may have up to 50 meV left. The size correction (after Kumagai and Oba) uses a static permittivity of 12.2 to 17.6 by axis, from our DFT code's perturbation theory with r²SCAN. That functional gives this crystal a direct gap of only 0.51 eV, so the permittivity is a rough one, from a coarse k-mesh that avoids the points of high symmetry.", "VASP then ran HSE06 on two of the defect's structures and on the perfect cell, with the atoms held. Those are the states that were stable in r²SCAN or might become so, and the hybrid hasn't tested any other charge. The valence-band top is the perfect cell's highest level, moved by r²SCAN's step from its k-point to the true top, and the gap of 1.4 eV is HSE06's by our DFT code.", "As the Fermi level rises through the gap, the defect's charge goes from +1 to 0. (+1/0) is shallow: no deeper state of its electron was found, and a hydrogen-like model with a calculated band mass of 0.25 free-electron masses binds it by roughly 0.014 eV. No negative state was found to be stable in the gap.", "Counting from the valence-band top, the study from r²SCAN's energies, in the same gap, has (+1/0) shallow, about 0.014 eV from the conduction-band bottom by a hydrogen-like model.", "At a charge of +1, it has 2 Cu at 2.06 Å and 4 Ca at 2.65 to 2.77 Å, where N had 2 Cu at 1.83 Å and 4 Ca at 2.49 Å.", "In HSE06 some of the charge is in a band at a charge of 0, so that state is left out.", "At a charge of −1 the extra electrons spread widely from each of the search's usual starting structures that settled in PBEsol, whose conduction band lies too low. So three distorted starting structures were relaxed again at a k-point where that band lies 0.10 eV higher. None gave a settled structure with those electrons localised in the gap. A DX centre isn't ruled out.", "These further numbers aren't settled. A state at a charge of 0 isn't counted, since some of the charge is in a band. If it is counted, then by HSE06's own states, at +1 and 0, (+1/0) lies 0.43 eV inside the conduction band. The energy of so spread an electron depends on the cell. At its one k-point, the perfect crystal's lowest empty level lies 0.82 eV above the conduction-band bottom, and the electron gains up to 0.18 eV by exchange with itself.", "The remaining notes are on the crystal's structure and ground state.", "In r²SCAN, a gap as narrow as this crystal's is often half the real one, or less."], "on_the_method": {"known_error": "Twenty donors' levels were 0.13 eV from measured ones on average, but the eight deeper than 0.1 eV were 0.3 off and the worst 1.2."}}, "run_times": {"this_property": ["Our DFT code, r²SCAN single point (6 atoms, 100 k-points): 5 s on 4 vCPUs (Intel Xeon).", "Our DFT code, HSE06 single point with band energies (6 atoms, 216 k-points, bands at 2 k-points): 54 s on 16 vCPUs (Intel Xeon).", "Our DFT code, r²SCAN single point with band energies (6 atoms, 216 k-points, bands at 4 k-points): 5 s on 4 vCPUs (Intel Xeon).", "Our DFT code, r²SCAN DFPT permittivity and Born charges with their ground state (6 atoms, 108 k-points): 2.1 min on 4 vCPUs (Intel Xeon).", "Our DFT code, r²SCAN DFPT Γ-point phonons with their ground state (6 atoms, 108 k-points): 4.4 min on 4 vCPUs (Intel Xeon).", "pydefect, finite-size charge corrections, 9 runs: 2 to 3 s each on 4 vCPUs (AMD EPYC), summing to 23 s.", "Its runs, timed or not, include those on the perfect crystal, and the semilocal search for the defect's structures."]}}